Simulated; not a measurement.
{"formula": "HfZrNi2Cu2In2", "space_group": "P-4m2", "property": "Bader charges", "method": {"name": "r²SCAN, with Bader's analysis of the density", "program": "our DFT code", "known_error": "In our tests on over 100 crystals, our DFT code's and VASP's mean charges of an element differed by 0.01 e in the median, and by about 0.3 e at most, in perchlorates, where our DFT code's match a calculation with all the electrons."}, "notes": ["Sites are numbered by element in the order of the structure's list, and are given only where an element's atoms differ by 0.05 e or more.", "A Bader charge is not an oxidation state: in a salt it's usually smaller, and in an alloy it also counts how the atoms share the space.", "Our own script averages the atoms' charges, and gives any maximum of the density on a bond between two like atoms of a non-metal or metalloid to those atoms.", "Electrons between the atoms, as in an electride, count as an atom's unless the density has a maximum there.", "The values leave out spin–orbit coupling."], "values": {"mean_charges_e": {"Hf": 1.5, "Zr": 1.47, "Ni": -0.88, "Cu": -0.58, "In": -0.03}, "charges_of_unlike_sites_e": {"In1": 0.0, "In2": -0.05}, "mean_basin_volumes_Å3": {"Hf": 13.9, "Zr": 14.1, "Ni": 15.8, "Cu": 14.8, "In": 18.0}}, "structure": {"cell": {"a": 4.454, "c": 6.311}, "sites": [["Hf", "1a", 0, 0, 0], ["Zr", "1c", 0.5, 0.5, 0.5], ["Ni", "2g", 0, 0.5, 0.2458], ["Cu", "2g", 0, 0.5, 0.7544], ["In", "1b", 0.5, 0.5, 0], ["In", "1d", 0, 0, 0.5]], "relaxed_in": "r²SCAN", "starting_structure": "a calculated one from the Open Quantum Materials Database"}, "ground_state": {"method": "r²SCAN", "program": "our DFT code", "energy_above_hull_meV_per_atom": 9, "magnetic_order": "none"}, "run_times": {"this_property": ["Our DFT code, r²SCAN single point with Bader charges (8 atoms, 720 k-points): 42 s on 4 vCPUs (AMD EPYC)."]}}